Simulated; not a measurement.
{"formula": "Pt2Ag5Au4", "space_group": "P2/m", "property": "orbital make-up of the electronic states", "method": {"name": "r²SCAN, with Löwdin's projections of the states", "program": "our DFT code", "known_error": "In our tests on 61 crystals, our DFT code and VASP agreed within 0.05 eV on a centre and 1 point on a share nine times in ten, but another choice of orbitals often changes a share by 10 to 60% of itself, and typically moves a centre by 0.1 eV, or by 0.3 for an early metal's d and 0.7 for a metal's p."}, "notes": ["Our DFT code projects the states on free atoms' orbitals, made orthogonal by Löwdin's method, and our own script averages over energy, so counts and shares are approximate.", "A shell's centre is the mean energy of the middle 80% of its filled states, over all its element's atoms, and its marks are the means around their 10% and 90% points. Its count includes its share of the bonds, so a formally empty shell has one too.", "Energies are from the Fermi level, and states are counted down to −12 eV. A shell may have gaps between its marks, so its centre is a mean and needn't be a level. Weight in a distant band can pull a mark far out, and the centre too.", "Densities of states are of both spins, and are converged to about 5%, except beside narrow peaks and in dips. Those at the Fermi level are averaged over about 0.1 eV, so beside a steep edge they take in its tail.", "These states are calculated without spin–orbit coupling, which would split Au 5d and Pt 5d."], "caution": "Some of these results are doubtful; see the notes after them.", "structure": {"cell": {"a": 7.35, "b": 2.82, "c": 9.272, "beta": 94.85}, "sites": [["Pt", "2m", 0.4323, 0, 0.363], ["Ag", "1a", 0, 0, 0], ["Ag", "2m", 0.0561, 0, 0.3086], ["Ag", "2m", 0.3142, 0, 0.8443], ["Au", "2n", 0.2264, 0.5, 0.5676], ["Au", "2n", 0.3165, 0.5, 0.1141]], "relaxed_in": "r²SCAN", "starting_structure": "a calculated one from the Alexandria database"}, "values": {"filled_shells": {"Pt 5d": {"electrons_per_atom": 9.2, "centre_eV": -2.65, "lower_mark_eV": -5.6, "upper_mark_eV": -0.8}, "Ag 4d": {"electrons_per_atom": 9.9, "centre_eV": -4.52, "lower_mark_eV": -6.0, "upper_mark_eV": -2.9}, "Au 5d": {"electrons_per_atom": 9.8, "centre_eV": -4.29, "lower_mark_eV": -6.1, "upper_mark_eV": -2.2}}, "states_at_the_fermi_level_per_eV_per_atom": 0.31, "mean_states_per_eV_per_atom_in_ranges_from_the_fermi_level": {"−1.5 to 0 eV": 0.62, "−0.3 to 0 eV": 0.33, "0 to 0.3 eV": 0.32, "0 to 1.5 eV": 0.28}, "shares_at_the_fermi_level_percent": {"Pt 5d": 29, "Au 5d": 13, "Ag 4d": 5, "the rest": 52}, "states_at_the_fermi_level_per_eV_per_atom_of_its_element": {"Pt 5d": 0.5, "Ag 4d": 0.036, "Au 5d": 0.11}}, "ground_state": {"method": "r²SCAN", "program": "our DFT code", "energy_above_hull_meV_per_atom": 74, "magnetic_order": "none"}, "notes_on_the_results": {"notes": ["Within 1.5 eV of the Fermi level the density of states, per eV and atom and averaged over about 0.1 eV, is highest (1.27) at −1.20 eV. Within 1.5 eV of the Fermi level it is lowest (0.26) at +1.20 eV.", "The rest of the states lies in shells that aren't named, such as most elements' outer s, or in no orbital, as between the atoms. At the Fermi level it is so large that the named shells are a poor description. Most metals' empty p shells aren't projected on, so their neighbours' counts and shares take in part of that weight."]}, "run_times": {"this_property": ["Our DFT code, r²SCAN single point with density of states (11 atoms, 260 k-points, 1,449-point k-mesh for the density of states): 42 s on 16 vCPUs (AMD EPYC)."]}}